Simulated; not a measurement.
{"formula": "CsTlSnS3", "space_group": "P-1", "property": "refractive index and optical absorption", "method": {"name": "r²SCAN+rVV10 by independent particles, moved to HSE06's gap, without excitons, local fields, phonons or spin–orbit coupling", "program": "dft", "known_error": "In our tests on 54 crystals with direct gaps over 1.2 eV, it missed the refractive index measured below the gap by 3% on average, while Abbe numbers were about a quarter too high, and absorption near the edge was often only half the measured."}, "notes": ["If p, d or f levels of Tl form a band edge, spin–orbit coupling mixes them, which can brighten a weak or forbidden transition, though not one that parity forbids.", "The onsets share the error of HSE06's gap. In our tests on 150 semiconductors to which it gave 1 to 4 eV, HSE06 missed the measured gap by 0.3 eV on average, and was up to about 1 eV too narrow in ionic ones.", "Coordinates of k are in the reciprocal axes of the conventional cell.", "The remaining notes are on the crystal's structure and ground state.", "The gap in r²SCAN+rVV10 is typically 20 to 30% too narrow, by our tests."], "caution": "Some of these results are doubtful; see the notes after them.", "structure": {"cell": {"a": 7.035, "b": 7.435, "c": 8.817, "alpha": 75.19, "beta": 67.4, "gamma": 65.79}, "sites": [["Cs", "2i", 0.2159, 0.4302, 0.1722], ["Tl", "2i", 0.4173, 0.8024, 0.3853], ["Sn", "2i", 0.128, 0.9511, 0.8018], ["S", "2i", 0.164, 0.1911, 0.5716], ["S", "2i", 0.2547, 0.9821, 0.0163], ["S", "2i", 0.3001, 0.6206, 0.7388]], "relaxed_in": "r²SCAN+rVV10", "starting_structure": "a guess, made by putting other elements into another crystal's structure, and relaxing or resizing it with learned potentials"}, "values": {"refractive_index_at_long_wavelengths": 2.27, "electronic_permittivity": 5.16, "refractive_index_at_589_nm": 2.43, "refractive_index_at_589_nm_by_polarisation": {"at 4° from a": 2.31, "at 52° from b": 2.44, "at 44° from c": 2.53}, "birefringence_at_long_wavelengths": 0.171, "birefringence_at_589_nm": 0.219, "abbe_number": 9.4, "onset_of_direct_absorption_at_1_per_μm_eV": 3.03, "onset_above_band_gap_eV": 0.33, "onset_of_direct_absorption_at_10_per_μm_eV": 3.24, "direct_absorption_at_589_nm_per_μm": 0, "efficiency_of_an_ideal_solar_cell_0.5_μm_thick_by_direct_absorption_percent": 3.7}, "ground_state": {"method": "r²SCAN+rVV10", "program": "dft", "energy_above_hull_meV_per_atom": 9, "magnetic_order": "none"}, "notes_on_the_results": {"notes": ["Every transition is moved up by 0.50 eV, which makes the least direct gap 2.99 eV, as in HSE06. The band gap in HSE06 is 2.70 eV, and without phonons nothing is absorbed between the two.", "The transition across r²SCAN+rVV10's least direct gap, at a point near k = (0.51, 0.43, 0.54), is weak: its Kane energy 2|p|²/m is 0.07 eV, as a mean over polarisations. The first transition at that point whose mean Kane energy is 1 eV or more lies 1.06 eV higher.", "The polarisations' onsets lie close together: their spread, from where one reaches 1 per μm to where all do, is 0.08 eV.", "Up to 10 eV, the mean ε₂, smoothed by 0.1 eV, has peaks of 3.9 at 3.5 eV, 7.2 at 5.5 eV and 8.0 at 6.6 eV.", "Sunlight (AM1.5G) offers 4.0 mA/cm² above the band gap of 2.70 eV, of which a film 500 nm thick on a mirror, with no reflection at its front, absorbs 1.7 by direct transitions. With only the radiative loss of a perfect absorber with that gap, a film's efficiency would be 3.7%.", "Spin–orbit coupling, which is left out, narrows the least direct gap by 0.09 eV, and may move the onsets by as much."]}, "run_times": {"this_property": ["HSE06 single point with band energies (12 atoms, 36 k-points, bands at 7 k-points): 23 s on 32 vCPUs (Intel Xeon).", "r²SCAN+rVV10 single point with independent-particle optics (12 atoms, 48 k-points, 121 bands, k·p interpolation between the k-points): 36 s on 16 vCPUs (Intel Xeon).", "r²SCAN+rVV10 single point with independent-particle optics (12 atoms, 48 k-points, 1 k-point for the optics, 24 empty bands): 22 s on 16 vCPUs (Intel Xeon).", "Together these used 28 vCPU-minutes."]}}